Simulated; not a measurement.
{"formula": "Ca2Cu(PO4)2", "space_group": "C2/m", "property": "phonon spectrum", "method": {"name": "harmonic phonons by finite displacements in r²SCAN", "program": "Our DFT code for the forces and phonopy 4.13 for the interpolation, with our own scripts for the force constants and sums", "known_error": "In our tests of r²SCAN, 11 of 136 crystals with a measured structure had an imaginary mode, and in 7 crystals whose lowest mode was at 20i to 73i cm⁻¹, VASP's lay within 9 cm⁻¹ of it."}, "notes": ["Its magnetic state has less symmetry than its space group, as has any distortion that comes with it, which can split modes, and where it makes two kinds of one named point, the softer is listed.", "The LO–TO splitting is from Born charges and ε∞ found by perturbation theory in our DFT code with PBEsol+U, on the crystal as relaxed in PBEsol+U, with a U of 7 eV on Cu, so the longitudinal modes and the highest frequency are less sure than the rest.", "The optical frequencies at Γ are without the shift of the longitudinal modes.", "The zone's boundary is listed only where a wave doubles the cell.", "A negative frequency is an imaginary one.", "Wavevectors q are in the reciprocal axes of the conventional cell.", "The remaining notes are on the crystal's structure and ground state.", "r²SCAN can choose the wrong magnetic order, or give one to a crystal that really has none."], "caution": "Some of these results are doubtful; see the notes after them.", "structure": {"cell": {"a": 11.062, "b": 5.034, "c": 6.315, "beta": 108.64}, "sites": [["Ca", "4i", 0.3338, 0, 0.2769], ["Cu", "2a", 0, 0, 0], ["P", "4i", 0.3477, 0, 0.7802], ["O", "4i", 0.2118, 0, 0.6183], ["O", "4i", 0.4468, 0, 0.6606], ["O", "8j", 0.1372, 0.254, 0.0628]], "relaxed_in": "r²SCAN", "starting_structure": "a calculated one, made by putting other elements into a structure from the Materials Project or the Crystallography Open Database and relaxing it with the learned potential PET-OMat"}, "values": {"has_imaginary_modes": null, "highest_frequency_cm-1": 1183, "optical_frequencies_at_gamma_cm-1": [81, 100, 108, 132, 138, 144, 157, 174, 185, 218, 225, 231, 231, 265, 265, 315, 329, 348, 421, 453, 474, 476, 544, 551, 555, 592, 626, 636, 936, 938, 955, 960, 1047, 1089, 1113, 1129], "highest_longitudinal_frequency_at_gamma_cm-1": 1172, "frequencies_at_zone_boundary_cm-1": {"q = (1, 0, 0)": [13, 83, 87, 89, 114, 115, 138, 140, 159, 183, 185, 194, 199, 204, 205, 238, 276, 285, 306, 319, 362, 421, 436, 451, 501, 536, 573, 576, 587, 622, 652, 931, 941, 957, 962, 1059, 1083, 1128, 1175], "q = (0, 0, 1/2)": [46, 47, 65, 95, 108, 108, 123, 133, 163, 166, 186, 204, 205, 235, 239, 252, 261, 278, 312, 320, 362, 441, 453, 455, 473, 539, 564, 566, 601, 635, 638, 936, 937, 957, 961, 1099, 1103, 1116, 1135], "q = (1, 0, 1/2)": [50, 78, 96, 96, 122, 131, 149, 154, 157, 173, 184, 201, 210, 216, 243, 257, 265, 267, 298, 313, 362, 421, 424, 449, 499, 547, 549, 564, 602, 624, 659, 932, 941, 954, 961, 1051, 1077, 1122, 1183], "q = (1/2, 1/2, 1/2)": [64, 94, 107, 124, 136, 142, 148, 161, 176, 179, 203, 204, 226, 235, 241, 266, 274, 281, 321, 322, 327, 412, 428, 496, 497, 540, 566, 568, 592, 613, 629, 934, 938, 975, 1035, 1043, 1060, 1116, 1149], "q = (1/2, 1/2, 0)": [70, 78, 106, 111, 119, 137, 137, 151, 173, 174, 197, 216, 228, 235, 238, 264, 270, 276, 317, 319, 334, 417, 441, 495, 496, 538, 576, 578, 583, 606, 630, 931, 939, 978, 1036, 1050, 1053, 1122, 1143]}, "dispersion_cm-1": {"(ζ, 0, 0)": {"ζ = 0": [0, 0, 0, 81, 101, 108, 132, 139, 145, 157, 174, 185, 218, 231, 231, 239, 265, 294, 315, 329, 366, 421, 453, 474, 477, 551, 555, 573, 592, 632, 636, 936, 938, 958, 960, 1052, 1089, 1130, 1166], "ζ = 1/2*": [29, 50, 69, 94, 102, 115, 120, 140, 154, 173, 176, 186, 210, 212, 221, 253, 262, 287, 317, 320, 363, 425, 433, 467, 492, 541, 567, 574, 591, 625, 646, 933, 940, 957, 961, 1055, 1087, 1128, 1171], "ζ = 1": [13, 83, 87, 89, 114, 115, 138, 140, 159, 183, 185, 194, 199, 204, 205, 238, 276, 285, 306, 319, 362, 421, 436, 451, 501, 536, 573, 576, 587, 622, 652, 931, 941, 957, 962, 1059, 1083, 1128, 1175]}, "(0, ζ, 0)": {"ζ = 0": [0, 0, 0, 81, 108, 132, 138, 140, 147, 157, 174, 185, 225, 231, 231, 234, 265, 265, 329, 348, 360, 421, 453, 476, 483, 544, 551, 566, 592, 626, 636, 938, 955, 960, 1039, 1047, 1089, 1113, 1130], "ζ = 1/2*": [63, 88, 92, 102, 125, 133, 147, 154, 174, 179, 191, 211, 222, 236, 246, 268, 269, 274, 319, 323, 329, 416, 441, 494, 498, 538, 571, 581, 585, 606, 629, 931, 939, 976, 1038, 1044, 1064, 1116, 1144], "ζ = 1": [13, 83, 87, 89, 114, 115, 138, 140, 159, 183, 185, 194, 199, 204, 205, 238, 276, 285, 306, 319, 362, 421, 436, 451, 501, 536, 573, 576, 587, 622, 652, 931, 941, 957, 962, 1059, 1083, 1128, 1175]}, "(0, 0, ζ)": {"ζ = 0": [0, 0, 0, 81, 100, 108, 132, 144, 145, 168, 174, 185, 218, 231, 231, 233, 265, 315, 329, 329, 349, 421, 453, 474, 478, 551, 555, 571, 592, 635, 636, 936, 938, 959, 960, 1089, 1108, 1120, 1130], "ζ = 1/6*": [-11, 31, 53, 80, 97, 109, 126, 139, 154, 169, 183, 185, 214, 223, 233, 241, 264, 313, 317, 328, 354, 424, 454, 473, 474, 546, 559, 569, 595, 635, 636, 936, 938, 958, 961, 1091, 1108, 1118, 1131], "ζ = 1/4*": [-6, 45, 75, 76, 95, 110, 124, 135, 158, 170, 185, 191, 210, 222, 236, 245, 262, 304, 318, 323, 357, 428, 454, 468, 473, 543, 562, 567, 598, 635, 637, 936, 938, 957, 961, 1093, 1108, 1117, 1133], "ζ = 1/2": [46, 47, 65, 95, 108, 108, 123, 133, 163, 166, 186, 204, 205, 235, 239, 252, 261, 278, 312, 320, 362, 441, 453, 455, 473, 539, 564, 566, 601, 635, 638, 936, 937, 957, 961, 1099, 1103, 1116, 1135]}}, "density_of_states": {"bin_width_cm-1": 100, "percent_of_modes": [7, 22, 18, 7, 9, 11, 5, 0, 0, 9, 6, 5], "percent_imaginary": "<0.1"}, "mean_frequency_cm-1": null, "zero_point_energy_meV_per_atom": null, "vibrational_entropy_J_per_K_mol_atoms": null, "isochoric_heat_capacity_J_per_K_mol_atoms": null}, "ground_state": {"method": "r²SCAN", "program": "our DFT code", "energy_above_hull_meV_per_atom": 7, "magnetic_order": "antiferromagnetic"}, "notes_on_the_results": {"notes": ["The force constants are from frozen waves at 8 distinct wavevectors, on a superlattice that is at least 10 Å across. One more wave was calculated, where the interpolation was imaginary.", "It isn't settled whether any mode is imaginary. The lowest calculated mode is 6i cm⁻¹ at q = (0, 0, 1/5). That mode's stiffness is within the calculation's noise of zero. It has 44% of its kinetic energy on O, 24% on Ca, 16% on Cu and 16% on P, and moves the atoms mostly along b. O moves furthest.", "The sums over the modes don't count as values, since they need every mode to be real, which is in doubt. With every imaginary mode taken as a real one of the same size, the sums over the zone give a mean frequency of 453 cm⁻¹, a zero-point energy of 84.2 meV per atom, and at 298 K an entropy of 18.5 and a heat capacity of 17.0 J/(K·mol of atoms). The lowest gap in the spectrum runs from 368 to 412 cm⁻¹.", "The forces are those of its calculated antiferromagnetic order at 0 K.", "The dispersion's lines are in the reciprocal axes of the conventional cell, and run from Γ up to the wave that doubles the primitive cell. A point with * is interpolated, which is least sure for the lowest branches, and can make a real mode imaginary. At ζ = 0 the longitudinal modes have their shift for that direction. A mode with * that lies below the lowest calculated one may be the interpolation's own error. The moments make some equivalent directions unlike. Each line is only one of those, and its indices don't say which. Here the interpolation may well make the lowest modes too soft.", "The remaining notes are on the crystal's structure and ground state.", "Without a U, the gap in r²SCAN of a compound with moments on an open d shell can be several times too narrow."]}, "run_times": {"this_property": ["Our DFT code, r²SCAN single point, 211 runs (spin-polarised): from 12 s (26 atoms, 96 k-points) to 2.1 min (130 atoms, 15 k-points) on 16 vCPUs, summing to 2.5 h.", "Our DFT code, PBEsol+U single point, 3 runs (26 atoms, spin-polarised): from 8 s (32 k-points) to 13 s (120 k-points) on 16 vCPUs (AMD EPYC), summing to 33 s.", "Our DFT code, PBEsol+U search for the lowest filling of the orbitals (26 atoms, 12 k-points, spin-polarised, light settings): 23 s on 4 vCPUs (AMD EPYC).", "Our DFT code, PBEsol+U relaxation (26 atoms, 32 k-points, spin-polarised, 9 steps): 25 s on 16 vCPUs (AMD EPYC).", "Our DFT code, PBEsol+U single point with band energies, 2 runs (26 atoms, 120 k-points, spin-polarised): 29 s (bands at 46 k-points) and 38 s (bands at 132 k-points) on 16 vCPUs.", "Our DFT code, PBEsol+U DFPT permittivity and Born charges with their ground state (26 atoms, 60 k-points, further k-points of its own for the field's response, spin-polarised): 67 s on 16 vCPUs (AMD EPYC).", "phonopy, phonon spectrum and thermal properties from given force constants (13 atoms): 6 s on 4 vCPUs (AMD EPYC).", "phonopy, phonon density of states from given force constants (13 atoms): 3 s on 4 vCPUs (AMD EPYC).", "phonopy, phonon dispersion from given force constants (13 atoms): 1 s on 4 vCPUs (AMD EPYC).", "Together these used 41 vCPU-hours."]}}